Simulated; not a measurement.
{"series": "Planar faults in B2 FeAl", "what_changes": "the fault or slip", "about": "These values are gathered from the members' own records, and the series may have further members that aren't given here. A pair of members is compared in the methods that have both. The methods disagree on it if two put it in opposite orders, each by more than any stated margin, and it's otherwise too close to tell if one is within that margin. Signs are counted likewise. A percentage is null where the mean size is within the margin. Agreement between methods doesn't show that they're right.", "quantities": [{"quantity": "the fault's energy, in mJ/m²", "methods_and_checks": ["r²SCAN relaxed a member in the DFT code, with plane waves and PAW, and any other functional is a single point on that structure, scaled to its own volume but for HSE06 and TASK. This method missed its check against measurements. On 15 faults in eight ordered metals the median error was 41% (57 mJ/m²), 13 were too high, seven of them twofold or more, and only 52 of 75 pairs were in the right order."], "members": [{"member": "antiphase boundary on (1 1 0), with a shift of 1/2[1 -1 1]", "r2SCAN": 107.0, "PBEsol": 254.0, "RPBE": 234.0, "LDA": 293.0}, {"member": "antiphase boundary on (1 1 2), with a shift of 1/2[1 1 -1]", "r2SCAN": 412.0, "PBEsol": 532.0, "RPBE": 490.0, "LDA": 581.0}], "agreement": {"margin": 2.0, "all methods": {"on_each_member's_sign": {"agree": 2, "disagree": 0}, "on_each_pair's_order": {"agree": 1, "disagree": 0}}, "PBEsol against r2SCAN": {"on_each_member's_sign": {"agree": 2, "disagree": 0}, "on_each_pair's_order": {"agree": 1, "disagree": 0}, "mean_difference": 134.0, "mean_absolute_difference_as_percent_of_the_mean_size": 51.4, "mean_absolute_difference_in_changes_between_members_as_percent_of_their_mean_size": 8.9}, "RPBE against r2SCAN": {"on_each_member's_sign": {"agree": 2, "disagree": 0}, "on_each_pair's_order": {"agree": 1, "disagree": 0}, "mean_difference": 102.0, "mean_absolute_difference_as_percent_of_the_mean_size": 39.5, "mean_absolute_difference_in_changes_between_members_as_percent_of_their_mean_size": 16.1}, "LDA against r2SCAN": {"on_each_member's_sign": {"agree": 2, "disagree": 0}, "on_each_pair's_order": {"agree": 1, "disagree": 0}, "mean_difference": 178.0, "mean_absolute_difference_as_percent_of_the_mean_size": 68.4, "mean_absolute_difference_in_changes_between_members_as_percent_of_their_mean_size": 5.6}}}]}